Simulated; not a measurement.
{"formula": "Cs2SrHgF6", "space_group": "Fm-3m", "property": "electric field gradients and quadrupole couplings", "method": {"name": "r²SCAN", "program": "dft", "known_error": "In our tests on 74 crystals, 83 quadrupole couplings of various elements lay typically 10% from the measured ones, and within 25% four times in five, though small ones can be far off."}, "notes": ["The gradients are for atoms at rest. Vzz is the tensor's principal value of largest size.", "Spin–orbit coupling is left out, which can move the gradients at and beside Hg. In our tests it moved some heavy elements' by next to nothing, and Bi's in Bi₂Se₃ by over half.", "The remaining notes are on the crystal's structure and ground state.", "The gap of a halide in r²SCAN is typically 25 to 35% too narrow, by our tests.", "With spin–orbit coupling a gap in r²SCAN is usually too narrow, so it needn't be nearer the real one than the gap without."], "structure": {"cell": {"a": 9.346}, "sites": [["Cs", "8c", 0.25, 0.25, 0.25], ["Sr", "4a", 0, 0, 0], ["Hg", "4b", 0.5, 0.5, 0.5], ["F", "24e", 0.2539, 0, 0]], "relaxed_in": "r²SCAN", "starting_structure": "a calculated one from the Alexandria database"}, "values": {"sites": {"Cs": {"Vzz_1e21_V_per_m2": 0.0}, "Sr": {"Vzz_1e21_V_per_m2": 0.0}, "Hg": {"Vzz_1e21_V_per_m2": 0.0}, "F": {"Vzz_1e21_V_per_m2": 5.48, "asymmetry": 0.0, "Vzz_axis": "along ⟨100⟩ (along its bonds to Hg and Sr)"}}}, "ground_state": {"method": "r²SCAN", "program": "dft", "energy_above_hull_meV_per_atom": 25, "magnetic_order": "none"}, "notes_on_the_results": {"notes": ["Among the atoms of F, Vzz lies along 3 different directions.", "By Löwdin's projections, F's p orbital along the axis of Vzz holds 1.84 electrons, and the two across it 1.90 each on average. These counts move charge from anions to cations, so they compare only between sites with like neighbours, and to about 0.03 electron. In our tests an imbalance of under 0.2 electron followed the gradient poorly."]}, "run_times": {"this_property": ["r²SCAN single point with electric field gradients (10 atoms, 6×6×6 k-mesh): 4 s on 4 vCPUs (AMD EPYC).", "r²SCAN single point (10 atoms, 6×6×6 k-mesh): 6 s on 4 vCPUs (AMD EPYC).", "Together these used 40 vCPU-seconds."]}}